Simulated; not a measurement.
{"formula": "SrGaSbO5", "space_group": "C2/c", "property": "band gap under pressure", "method": {"name": "r²SCAN, from cells of slightly less and more volume with the shape and atoms relaxed, at 0 K", "program": "dft", "known_error": "In our tests of r²SCAN on nine mostly stiff crystals without moments, the gap's dE/d ln V was on average 1.0 eV from the measured one and its dE/dP 7 meV per GPa, though a soft crystal's error per GPa can be many times that."}, "notes": ["The slopes leave out spin–orbit coupling, which can change them.", "The remaining notes are on the crystal's structure and ground state.", "The gap in r²SCAN is typically 20 to 30% too narrow, by our tests."], "caution": "Some of these results are doubtful; see the notes after them.", "structure": {"cell": {"a": 6.868, "b": 9.275, "c": 7.376, "beta": 113.97}, "sites": [["Sr", "4e", 0, 0.3346, 0.25], ["Ga", "4e", 0, 0.6893, 0.25], ["Sb", "4a", 0, 0, 0], ["O", "4e", 0, 0.0699, 0.25], ["O", "8f", 0.0993, 0.1987, 0.5994], ["O", "8f", 0.1979, 0.4389, 0.9188]], "relaxed_in": "r²SCAN", "starting_structure": "a calculated one from the Alexandria database"}, "values": {"gap_slope_with_pressure_meV_per_GPa": 78.9, "gap_slope_with_log_volume_eV": -8.57, "least_direct_gap_slope_with_log_volume_eV": -8.29, "hydrostatic_bulk_modulus_GPa": 109}, "ground_state": {"method": "r²SCAN", "program": "dft", "energy_above_hull_meV_per_atom": 0, "band_gap_eV": 3.05, "band_gap_with_spin_orbit_eV": 3.06, "magnetic_order": "none"}, "notes_on_the_results": {"notes": ["With 2% less and more volume (steps of 0.02 in ln V), and the shape and atoms relaxed, the pressure changes by +2.25 and −2.10 GPa, which is a bulk modulus of 109 GPa. Each 1% of volume changes a by 0.62%, b by 0.20% and c by 0.41%, and the angles too.", "The r²SCAN gap changes by +171 meV when squeezed and by −172 meV when stretched, so dE/d ln V is −8.57 eV and dE/dP is 78.9 meV per GPa.", "The least direct gap changes by +166 meV when squeezed and by −165 meV when stretched, so its dE/d ln V is −8.29 eV and its dE/dP is 76.3 meV per GPa.", "In this method a strain lowers the structure's energy, so it is mechanically unstable, and these results are for it with its symmetry kept."]}, "run_times": {"this_property": ["r²SCAN relaxation in a fixed cell, 7 runs (16 atoms, 175 k-points): from 14 s (3 steps) to 34 s (5 steps) on 16 vCPUs (AMD EPYC), summing to 2.7 min.", "r²SCAN single point with band energies, 3 runs (16 atoms, bands at 59 k-points): from 8 s to 11 s (both of those: 45 k-points) on 16 vCPUs (AMD EPYC), summing to 28 s.", "Together these used 51 vCPU-minutes."]}}